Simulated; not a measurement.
{"formula": "Cs4BaCa3F12", "space_group": "Im-3m", "property": "orbital make-up of the electronic states", "method": {"name": "r²SCAN, with Löwdin's projections of the states", "program": "our DFT code", "known_error": "In our tests on 61 crystals, our DFT code and VASP agreed within 0.05 eV on a centre and 1 point on a share nine times in ten, but another choice of orbitals often changes a share by 10 to 60% of itself, and typically moves a centre by 0.1 eV, or by 0.3 for an early metal's d and 0.7 for a metal's p."}, "notes": ["Our DFT code projects the states on free atoms' orbitals, made orthogonal by Löwdin's method, and our own script averages over energy, so counts and shares are approximate.", "A shell's centre is the mean energy of the middle 80% of its filled states, over all its element's atoms, and its marks are the means around their 10% and 90% points. Its count includes its share of the bonds, so a formally empty shell has one too.", "What a shell has below the lowest energy that is counted, as in the 2s bands of N, O and F, is left out, so its count can be short.", "Energies are from the valence-band top, and states are counted down to −12 eV, or −17 for Cs 5p and Ba 5p. A shell may have gaps between its marks, so its centre is a mean and needn't be a level. Weight in a distant band can pull a mark far out, and the centre too.", "The shares of the highest filled and the lowest empty state are means over any states that are degenerate with them. Those within 0.3 eV can differ, since a flatter band nearby can outweigh that state.", "The empty d shells of Ba and Ca are projected on for the shares, and not for the counts.", "The empty d shell of Cs isn't projected on, so the other atoms' shares take in part of that weight.", "The d shells of Ba and Ca are wide enough to take in part of the neighbours' states, so their weight in the filled states can be too high.", "These states are calculated without spin–orbit coupling, which would split Ba 5p and Cs 5p.", "The remaining notes are on the crystal's structure and ground state.", "The gap of a halide in r²SCAN is typically 25 to 35% too narrow, by our tests."], "caution": "Some of these results are doubtful; see the notes after them.", "values": {"filled_shells": {"Cs 5p": {"electrons_per_atom": 5.9, "centre_eV": -4.75, "lower_mark_eV": -4.9, "upper_mark_eV": -4.3}, "Ba 5p": {"electrons_per_atom": 5.9, "centre_eV": -8.18, "lower_mark_eV": -8.2, "upper_mark_eV": -5.2}, "F 2p": {"electrons_per_atom": 5.8, "centre_eV": -0.67, "lower_mark_eV": -1.3, "upper_mark_eV": -0.1}}, "shares_within_0.3_eV_of_the_valence_band_top_percent": {"F 2p": 97, "the rest": 3}, "shares_within_0.3_eV_of_the_conduction_band_bottom_percent": {"F 2p": 1, "the rest": 99}, "shares_of_the_highest_filled_state_percent": {"F 2p": 95, "the rest": 5}, "shares_of_the_lowest_empty_state_percent": {"the rest": 100}}, "structure": {"cell": {"a": 9.308}, "sites": [["Cs", "8c", 0.25, 0.25, 0.25], ["Ba", "2a", 0, 0, 0], ["Ca", "6b", 0, 0.5, 0.5], ["F", "12d", 0.25, 0, 0.5], ["F", "12e", 0.2668, 0, 0]], "relaxed_in": "r²SCAN", "starting_structure": "a calculated one from the Alexandria database"}, "ground_state": {"method": "r²SCAN", "program": "our DFT code", "energy_above_hull_meV_per_atom": 38, "magnetic_order": "none"}, "notes_on_the_results": {"notes": ["The highest energy at which Cs 5p holds most of the states is −4.47 eV, and the next band begins 2.65 eV above that. The highest energy at which Ba 5p holds most of the states is −8.12 eV, and the next band begins 3.00 eV above that.", "The rest of the states lies in shells that aren't named, such as most elements' outer s, or in no orbital, as between the atoms. At the conduction-band bottom it is so large that the named shells are a poor description. Most metals' empty p shells aren't projected on, so their neighbours' counts and shares take in part of that weight."]}, "run_times": {"this_property": ["Our DFT code, r²SCAN single point with density of states, 2 runs (20 atoms, 4×4×4 k-mesh, 9×9×9 k-mesh for the density of states): 23 to 28 s each on 16 vCPUs (Intel Xeon).", "Of these, the runs added for the analysis of the shells (methods run: r²SCAN) used 7.5 vCPU-minutes.", "Of these, the runs added for the analysis of the band edges (methods run: r²SCAN) used 6.1 vCPU-minutes.", "A calculation may also rest on runs that weren't added for it."]}}